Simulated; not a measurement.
{"formula": "ZrCuZn2", "space_group": "Cmcm", "property": "relaxed structure and formation energy", "method": {"name": "r²SCAN", "program": "dft", "known_error": "On alloys and other crystals with few anions or none in our tests, it missed measured formation enthalpies by 0.05 eV per atom and volumes by 1.5% on average. Its competing phases and elements may have used any of our builds. Put on one zero, their energies agreed within 0.13 meV per atom in nine of ten, but about one magnetic run in fifty ended in another state."}, "notes": ["A learned potential took the relaxation's first steps, and DFT finished it. No distortion of lower symmetry was looked for, except any that an order of spins or orbitals brings, so the crystal may be unstable against one.", "The hull is built from a list of measured and predicted phases of these elements, in the same method. Most of those were relaxed by a learned potential and then loosely by DFT, which in a few left the potential's cell as it was.", "In our tests the cohesive energies of 22 transition metals missed by 0.4 eV per atom on average, and a compound carries its elements' errors in proportion.", "The states at the Fermi level are averaged over about 0.1 eV.", "The formation energy is relative to ω-Zr (lower in r²SCAN than its usual form), fcc Cu and hcp Zn.", "Our list of phases has no other structure of this formula, so none was compared."], "structure": {"cell": {"a": 4.133, "b": 9.41, "c": 6.333}, "sites": [["Zr", "4c", 0, 0.0818, 0.25], ["Cu", "4c", 0, 0.793, 0.25], ["Zn", "8f", 0, 0.3711, 0.0536]], "relaxed_in": "r²SCAN", "before_relaxation": {"source": "a calculated one from the Alexandria database", "space_group": "Cmcm", "cell": {"a": 4.172, "b": 9.515, "c": 6.41}, "sites": [["Zr", "4c", 0, 0.0819, 0.25], ["Cu", "4c", 0, 0.7931, 0.25], ["Zn", "8f", 0, 0.3715, 0.0528]]}}, "values": {"formation_energy_eV_per_atom": -0.273, "energy_above_hull_meV_per_atom": 22, "cohesive_energy_eV_per_atom": 3.41, "band_gap_eV": 0.0, "states_at_fermi_level_per_eV_per_atom": 0.49, "unenhanced_sommerfeld_coefficient_mJ_per_K2_per_mol_of_atoms": 1.15, "density_g_per_cm3": 7.7, "volume_Å3_per_atom": 15.39, "magnetic_order": "none", "dimensions_of_bonding": 3, "is_polar": false, "nearest_neighbours_Å": {"Cu–Zn": 2.47, "Zr–Cu": 2.72}, "neighbours": {"Zr": "3 Cu (1 at 2.72 and 2 at 2.87 Å), 10 Zn (4 at 2.86, 2 at 2.99 and 4 at 3.12 Å) and 2 Zr at 3.52 Å [2 more Cu at 3.38 Å]", "Cu": "6 Zn (2 at 2.47 and 4 at 2.52 Å) and 3 Zr (1 at 2.72 and 2 at 2.87 Å)", "Zn": "3 Cu (1 at 2.47 and 2 at 2.52 Å), 2 Zn at 2.49 and 2.52 Å and 5 Zr (2 at 2.86, 1 at 2.99 and 2 at 3.12 Å)"}, "shortest_distances_of_other_pairs_Å": {"Cu–Cu": 3.87}, "lowest_mixture_of_other_formulas": [{"formula": "Zr6Cu7Zn16", "space_group": "Fm-3m", "share_of_atoms": 0.483, "formation_energy_eV_per_atom": -0.281, "structure_is_from": "the Materials Project"}, {"formula": "ZrCu2Zn", "space_group": "Fm-3m", "share_of_atoms": 0.267, "formation_energy_eV_per_atom": -0.248, "structure_is_from": "the Materials Project"}, {"formula": "ZrZn2", "space_group": "Fd-3m", "share_of_atoms": 0.25, "formation_energy_eV_per_atom": -0.374, "structure_is_from": "the Materials Project"}], "energy_above_that_mixture_meV_per_atom": 22}, "notes_on_the_results": {"notes": ["The relaxed crystal is itself among the listed phases, one from Alexandria.", "No lower state came from starting with parallel or opposed spins."]}, "run_times": {"relaxation_and_ground_state": ["The learned potential PET-MAD, first guess at the structure, which DFT may not use (8 atoms): 12 s on 4 vCPUs (AMD EPYC).", "r²SCAN single point, 8 runs (8 atoms): from 10 s (300 k-points, light settings) to 22 s (300 k-points, spin-polarised, light settings) on 4 vCPUs (AMD EPYC), summing to 2.0 min.", "r²SCAN single point, 4 runs (16 atoms, spin-polarised, light settings): from 10 s (150 k-points) to 16 s (144 k-points) on 16 vCPUs (AMD EPYC), summing to 52 s.", "r²SCAN relaxation (8 atoms, 288 k-points, 5 steps): 11 s on 16 vCPUs (AMD EPYC).", "r²SCAN single point with band energies (8 atoms, 480 k-points, bands at 330 k-points): 11 s on 16 vCPUs (AMD EPYC).", "Together these used 28 vCPU-minutes."]}}